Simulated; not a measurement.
{"formula": "Zr5Ga", "space_group": "P-62m", "property": "Bader charges", "method": {"name": "r²SCAN, with Bader's analysis of the density", "program": "our DFT code", "known_error": "In our tests on over 100 crystals, our DFT code's and VASP's mean charges of an element differed by 0.01 e in the median, and by about 0.3 e at most, in perchlorates, where our DFT code's match a calculation with all the electrons."}, "notes": ["A Bader charge is not an oxidation state: in a salt it's usually smaller, and in an alloy it also counts how the atoms share the space.", "Our own script averages the atoms' charges, and gives any maximum of the density on a bond between two like atoms of a non-metal or metalloid to those atoms.", "Electrons between the atoms, as in an electride, count as an atom's unless the density has a maximum there."], "caution": "The crystal's structure or ground state is in some doubt; see the notes after the results.", "values": {"mean_charges_e": {"Zr": 0.25, "Ga": -1.23}, "mean_basin_volumes_Å3": {"Zr": 21.5, "Ga": 23.7}}, "structure": {"cell": {"a": 5.476, "c": 5.056}, "sites": [["Zr", "2c", "1/3", "2/3", 0], ["Zr", "3g", 0.3154, 0, 0.5], ["Ga", "1a", 0, 0, 0]], "relaxed_in": "r²SCAN", "starting_structure": "a calculated one from the Open Quantum Materials Database"}, "ground_state": {"method": "r²SCAN", "program": "our DFT code", "energy_above_hull_meV_per_atom": 117, "magnetic_order": "none"}, "notes_on_the_results": {"notes": ["The remaining notes are on the crystal's structure and ground state.", "Another structure of this formula, one from Alexandria in space group Cmmm, lies 47 meV per atom below the crystal."]}, "run_times": {"this_property": ["Our DFT code, r²SCAN single point with Bader charges (6 atoms, 810 k-points): 35 s on 4 vCPUs (Intel Xeon)."]}}